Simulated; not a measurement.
{"formula": "TiVO4", "space_group": "C2/m", "property": "surface energy and band edges", "of": {"face": "(0 0 1)", "termination": "O, with VO at 1.66 Å beneath it as cut"}, "method": {"name": "r²SCAN+U (U = 1.4 eV on Ti and 1 eV on V) on a slab, with HSE06 for the band edges that are marked so", "program": "dft", "known_error": "Magnets with a gap are untested, and on ten faces of other crystals ionisation energies were on average 0.8 eV too low in r²SCAN and 0.4 eV off in HSE06, and up to 1.7 and 1.1 too low. No slab in those tests had a U."}, "notes": ["The slab was started in the crystal's magnetic order, and no other was tried at the face.", "The band edges are the crystal's own, and leave out the face's states in the gap.", "The moments are sizes, for each element's outermost atoms, however deep those lie. Each is within a sphere whose radius is about 0.4 of its atom's shortest bond, so a change in that bond at the face changes the value by that alone.", "The cut parts a slightly buckled plane of atoms, and a face that ends in the whole plane can have very different values.", "The cut breaks 8.8 Ti–O (1.97 Å) bonds per nm², for the two new faces together.", "In the slab's middle, the orbitals that have a U started from the crystal's own filling. Near its faces they went on from a thinner slab's, which had started from that too. The free atoms were slightly shaken. The outer ions' other fillings weren't searched, and one may lie lower.", "The slab is bare and stoichiometric. A learned potential (PET-OMat) chose its cut and starting positions, from which r²SCAN+U relaxed it, with its middle held. A reconstruction may have been missed.", "The remaining notes are on the crystal's structure and ground state.", "r²SCAN+U can choose the wrong magnetic order, or give one to a crystal that really has none.", "A U can give moments to a compound with one d electron that really has none, as it does the metal SrVO₃, and VO₂, whose ions really pair."], "caution": "Some of these results are doubtful; see the notes after them.", "values": {"surface_energy_J_per_m2": 0.82, "ionisation_energy_eV": 7.03, "electron_affinity_eV": 5.8, "ionisation_energy_hse06_eV": 8.2, "electron_affinity_hse06_eV": 5.5, "gap_at_face_eV": 0.78, "filled_surface_states_above_valence_top_eV": 0.46, "tensile_surface_stress_averaged_over_directions_N_per_m": 0.9, "outer_atoms_move_out_from_slab_middle_A": {"O": 0.06}, "moment_within_spheres_of_topmost_atoms_μB": {"V": 0.68}, "their_moment_within_spheres_in_the_crystal_μB": {"V": 0.72}}, "structure": {"cell": {"a": 12.203, "b": 3.741, "c": 6.45, "beta": 106.91}, "sites": [["Ti", "4i", 0.1006, 0, 0.197], ["V", "4i", 0.1982, 0, 0.7809], ["O", "4i", 0.0576, 0, 0.8724], ["O", "4i", 0.1337, 0, 0.5147], ["O", "4i", 0.2614, 0, 0.1454], ["O", "4i", 0.3593, 0, 0.7856]], "relaxed_in": "r²SCAN+U (U = 1.4 eV on Ti and 1 eV on V)", "starting_structure": "a calculated one from the Alexandria database", "slab": {"atoms": 36, "thickness_A": 18.5, "surface_cell": {"a": 3.74, "b": 6.38, "gamma": 107.0}}}, "ground_state": {"method": "r²SCAN+U", "program": "dft", "energy_above_hull_meV_per_atom": 5, "magnetic_order": "ferromagnetic", "kind_of_order_is_decided_in_this_method": false}, "notes_on_the_results": {"notes": ["In HSE06 the crystal and the slab may have their open shells in different states, so its band edges are less sure.", "The surface stress isn't converged with thickness: a thinner slab gives 1.3 N/m.", "Another cut of this face gives 0.87 J/m².", "The remaining notes are on the crystal's structure and ground state.", "The magnetic order is undecided, since the lowest states are too close to rank with confidence."]}, "run_times": {"this_property": ["The learned potential PET-OMat, first guess at the structure, which DFT may not use (12 atoms): 9 s on 4 vCPUs (Intel Xeon).", "The learned potential PET-OMat, screening and relaxations of candidate slabs, 3 runs (at most 96 atoms): from 53 s (1 face) to 5.2 min (14 faces) on 16 vCPUs (AMD EPYC), summing to 7.0 min.", "r²SCAN+U relaxation in a fixed cell, 13 runs (spin-polarised): from 19 s (12 atoms, 104 k-points, 6 steps) to 7.0 min (72 atoms, 6 k-points, cell with vacuum, 9 steps) on 16 vCPUs (AMD EPYC), summing to 27 min.", "r²SCAN+U single point, 2 runs (12 atoms, spin-polarised): 19 s (144 k-points) and 19 s (112 k-points) on 4 vCPUs (AMD EPYC).", "r²SCAN+U single point, 16 runs (spin-polarised): from 11 s (12 atoms, 104 k-points) to 4.0 min (108 atoms, 15 k-points, cell with vacuum) on 16 vCPUs (AMD EPYC), summing to 15 min.", "r²SCAN+U single point with band energies, 4 runs (spin-polarised, cell with vacuum): from 1.9 min (36 atoms, 40 k-points, bands at 35 k-points) to 7.7 min (108 atoms, 15 k-points, bands at 17 k-points) on 16 vCPUs (AMD EPYC), summing to 14 min.", "r²SCAN+U single point with band energies (12 atoms, 72 k-points, bands at 1 k-point, spin-polarised): 11 s on 4 vCPUs (AMD EPYC).", "HSE06 single point with band energies (12 atoms, 72 k-points, bands at 5 k-points, spin-polarised): 38 s on 16 vCPUs (AMD EPYC).", "HSE06 single point, 3 runs (spin-polarised, cell with vacuum): from 15 min (36 atoms, 4 k-points) to 24 min (24 atoms, 15 k-points) on 16 vCPUs (AMD EPYC), summing to 62 min.", "HSE06 single point (72 atoms, 6 k-points, spin-polarised, cell with vacuum): 1.8 h on 32 vCPUs (AMD EPYC).", "Together these used 91 vCPU-hours.", "These runs were for 4 cuts of its faces together."]}}